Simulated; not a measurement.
{"formula": "CaFeCmO4", "space_group": "Cmc2_1", "property": "relaxed structure and formation energy", "method": {"name": "r²SCAN+U (U = 2.5 eV on Fe)", "program": "dft", "known_error": "On oxides and halides with a U in our tests, it missed measured formation enthalpies by 0.03 eV per atom and volumes by 1% on average."}, "notes": ["DFT took every step of the relaxation. No distortion of lower symmetry was looked for, except any that an order of spins or orbitals brings, so the crystal may be unstable against one.", "The values with spin–orbit coupling rest on a further run, with no atom moved and the spins started along c. All the others leave it out. With Pa to Cm we haven't tested the coupling's effect on the formation energy against measurement, and it can differ much between functionals and between programs.", "The hull is built from a list of measured and predicted phases of these elements, in the same method. Most of those were relaxed by a learned potential and then loosely by DFT, which in a few left the potential's cell as it was.", "The energies of the metals with a U, and of O₂, F₂ and Cl₂, each have a shift that is fitted to measured formation enthalpies.", "The density takes Cm's mass number as 247.", "A label such as O1 counts that element's sites, in the structure's order.", "Our list of phases has no other structure of this formula, so none was compared.", "Nearly all the compounds of Cm from which the hull is built are copies of like elements' compounds, so a missing competing phase is likelier than usual.", "Curium has no stable isotope, so this crystal is radioactive.", "In our tests on oxides, the gap in r²SCAN with a U missed measured ones by 0.5 eV on average, and was about as often too wide as too narrow.", "r²SCAN+U can choose the wrong magnetic order, or give one to a crystal that really has none."], "values": {"formation_energy_eV_per_atom": -2.831, "energy_above_hull_meV_per_atom": 51, "band_gap_eV": 2.41, "gap_is_direct": true, "least_direct_gap_eV": 2.41, "density_g_per_cm3": 7.57, "volume_Å3_per_atom": 12.75, "magnetic_order": "antiferromagnetic", "kind_of_order_is_decided_in_this_method": true, "net_moment_μB_per_formula_unit": 0.0, "formation_energy_with_spin_orbit_eV_per_atom": -2.821, "band_gap_with_spin_orbit_eV": 2.36, "dimensions_of_bonding": 3, "is_polar": true, "nearest_neighbours_Å": {"Fe–O": 1.95, "Ca–O": 2.24, "Cm–O": 2.24}, "neighbours": {"Ca": "8 O at 2.24 to 2.73 Å [1 more O at 3.28 Å]", "Fe": "6 O at 1.95 to 2.19 Å [FeO₆ octahedron, uneven bonds, angles 86 to 93°]", "Cm": "8 O at 2.24 to 2.72 Å", "O1": "1 Fe at 2.01 Å, 2 Ca at 2.24 and 2.34 Å and 2 Cm at 2.72 Å", "O2": "1 Fe at 2.19 Å, 2 Cm at 2.24 and 2.32 Å and 2 Ca at 2.73 Å", "O3": "2 Fe at 1.95 and 1.96 Å (165° apart), 2 Cm at 2.47 and 2.68 Å and 2 Ca at 2.48 and 2.72 Å"}, "shortest_distances_of_other_pairs_Å": {"Fe–Cm": 3.14, "Ca–Fe": 3.15, "Ca–Cm": 3.4, "Ca–Ca": 3.76, "Cm–Cm": 3.81, "Fe–Fe": 3.88}, "lowest_mixture_of_other_formulas": [{"formula": "FeCmO3", "space_group": "Pnma", "share_of_atoms": 0.714, "formation_energy_eV_per_atom": -2.718, "structure_is_by_analogy": true}, {"formula": "CaO", "space_group": "Fm-3m", "share_of_atoms": 0.286, "formation_energy_eV_per_atom": -3.293, "structure_is_from": "the Materials Project"}], "energy_above_that_mixture_meV_per_atom": 51}, "structure": {"cell": {"a": 5.375, "b": 11.9, "c": 5.584}, "sites": [["Ca", "4a", 0, 0.1055, 0], ["Fe", "4a", 0, 0.2448, 0.4805], ["Cm", "4a", 0, 0.3911, 0.9648], ["O", "4a", 0, 0.0788, 0.4159], ["O", "4a", 0, 0.4258, 0.5554], ["O", "8b", 0.2494, 0.2288, 0.7336]], "relaxed_in": "r²SCAN+U (U = 2.5 eV on Fe)", "before_relaxation": {"source": "a guess, made by putting other elements into another crystal's structure, with its cell estimated from like compounds, by learned potentials and a fit to DFT's volumes", "space_group": "Cmc2_1", "cell": {"a": 5.325, "b": 12.068, "c": 5.465}, "sites": [["Ca", "4a", 0, 0.1037, 0], ["Fe", "4a", 0, 0.2471, 0.4774], ["Cm", "4a", 0, 0.3895, 0.9614], ["O", "4a", 0, 0.0798, 0.4113], ["O", "4a", 0, 0.425, 0.5507], ["O", "8b", 0.2486, 0.2284, 0.731]]}}, "notes_on_the_results": {"notes": ["Through its 8 O, Ca shares faces with 3 Fe and 3 Cm, edges with 1 Fe and 2 Cm, and corners with 8 Ca, 1 Fe and 2 Cm. Through its 6 O, Fe shares faces with 3 Ca and 3 Cm, edges with 1 Ca and 1 Cm, and corners with 1 Ca, 4 Fe (Fe–O–Fe 165°) and 1 Cm. Through its 8 O, Cm shares faces with 3 Ca and 3 Fe, edges with 2 Ca and 1 Fe, and corners with 2 Ca, 1 Fe and 8 Cm.", "The formation energy is relative to fcc Ca, Fe's fitted energy, antiferromagnetic distorted double hcp Cm and O₂'s fitted energy.", "The relaxed crystal is itself among the listed phases, one built by analogy with a form of CaNdFeO₄.", "Occupations of the d shells' natural orbitals, out of 1 for each spin, with U = 2.5 eV on Fe: Fe, majority 1.00 × 3, 0.99, 0.98 and minority 0.29, 0.26, 0.10 × 3.", "The band gap is direct, at the zone-boundary point k = (0, 0, 0.5). The valence bands are as high at the zone-boundary point k = (0, 1, 0.5), to within 0.01 eV. Here k is in the reciprocal axes of the conventional cell."]}, "run_times": {"relaxation_and_ground_state": ["r²SCAN+U single point, 11 runs (14 atoms, spin-polarised): from 71 s (96 k-points, light settings) to 2.4 min (144 k-points, light settings) on 4 vCPUs (Intel Xeon), summing to 19 min.", "r²SCAN+U single point, 12 runs (spin-polarised): from 26 s (28 atoms, 48 k-points, light settings) to 2.0 min (28 atoms, 72 k-points, light settings) on 16 vCPUs (Intel Xeon), summing to 12 min.", "r²SCAN+U search for the lowest filling of the orbitals, 2 runs (14 atoms, 3×3×3 k-mesh, spin-polarised, light settings): 1.7 to 2.2 min each on 4 vCPUs (Intel Xeon).", "r²SCAN+U relaxation, 3 runs (14 atoms, spin-polarised): from 82 s (48 k-points, 7 steps) to 7.3 min (216 k-points, 10 steps) on 16 vCPUs (Intel Xeon), summing to 11 min.", "r²SCAN+U single point with band energies, 2 runs (14 atoms, 240 k-points, spin-polarised): 79 s (bands at 10 k-points) and 1.7 min (bands at 89 k-points) on 16 vCPUs (Intel Xeon).", "r²SCAN+U single point with band energies (14 atoms, 36 k-points, bands at 9 k-points, spin-polarised): 88 s on 4 vCPUs (Intel Xeon).", "r²SCAN+U+SOC single point with band energies (14 atoms, 36 k-points, bands at 9 k-points): 83 s on 16 vCPUs (Intel Xeon).", "Together these used 9.0 vCPU-hours."]}}